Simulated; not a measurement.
{"formula": "PaF4", "space_group": "P-42_1c", "property": "band gap", "method": {"name": "HSE06, without phonons or spin–orbit coupling", "program": "dft", "known_error": "We have no test on such magnets, and in our tests on four magnetic dioxides of actinides HSE06 missed the measured gap by 0.3 eV on average."}, "notes": ["The least direct gap is taken within one spin.", "HSE06's band edges were sought on its k-mesh, at points where the ground state's bands lie at or near their edges, and where its own levels pointed to a narrower gap. So a place that symmetry doesn't fix is usually taken from those bands, and is only rough.", "Spin–orbit coupling, which is left out, splits a partly filled f shell, and may change this gap markedly.", "Coordinates of k are in the reciprocal axes of the conventional cell.", "The remaining notes are on the crystal's structure and ground state.", "Few compounds of Pa have been made, so a missing competing phase is likelier than usual.", "A partly filled 5f shell has several states in r²SCAN, and a calculation can end in one that is up to 0.1 eV per atom above the lowest, with another gap and another ranking of the magnetic orders.", "r²SCAN puts the filled 5f levels of protactinium too high and the empty ones too low, so the real gap may be much wider than r²SCAN's, as it was by 1.5 to 2 eV in our tests of three dioxides.", "r²SCAN can choose the wrong magnetic order, or give one to a crystal that really has none."], "caution": "The crystal's structure or ground state is in some doubt; see the notes after the results.", "values": {"band_gap_eV": 2.89, "gap_type": "indirect", "valence_top_at": "Γ", "conduction_bottom_at": "near k = (0.33, 0, 0)", "least_direct_gap_eV": 2.94, "least_direct_gap_at": "Γ", "band_gap_with_spin_orbit_eV": null, "sizes_of_the_largest_moments_within_atomic_spheres_μB": {"Pa": 0.82}}, "structure": {"cell": {"a": 5.101, "c": 5.301}, "sites": [["Pa", "2a", 0, 0, 0], ["F", "8e", 0.17, 0.2568, 0.3289]], "relaxed_in": "r²SCAN", "starting_structure": "a calculated one from the Open Quantum Materials Database"}, "ground_state": {"method": "r²SCAN", "program": "dft", "energy_above_hull_meV_per_atom": 7, "band_gap_eV": 0.57, "band_gap_with_spin_orbit_eV": 0.42, "magnetic_order": "ferromagnetic", "kind_of_order_is_decided_in_this_method": false}, "notes_on_the_results": {"notes": ["Both edges belong to the majority spin.", "HSE06 with spin–orbit coupling isn't set up here for magnets. The change that the coupling makes in r²SCAN would leave a gap of 2.74 eV, but what it does to this partly filled shell there needn't hold in HSE06.", "The remaining notes are on the crystal's structure and ground state.", "The crystal lies 7 meV per atom above another structure of this formula, one built by analogy with a form of ZrF₄, in space group P2_1/c.", "The ground state's moments on protactinium are the spins alone, without the orbital moments that spin–orbit coupling brings. The real moments on protactinium, and their order, may be quite different, or they may vanish.", "The magnetic order is undecided, since the lowest states are too close to rank with confidence.", "The gap depends on the order: in r²SCAN and on the same k-points, another state, with opposed spins and no net moment, has a gap that is 0.21 eV wider."]}, "run_times": {"this_property": ["HSE06 single point with band energies, 2 runs (10 atoms, 54 k-points, bands at 5 k-points, spin-polarised): 55 s to 2.0 min each on 16 vCPUs (Intel Xeon).", "PBEsol+U single point, 2 runs (10 atoms, 3×3×3 k-mesh, spin-polarised): 8 to 9 s each on 4 vCPUs (Intel Xeon).", "PBEsol+U search for the lowest filling of the orbitals (10 atoms, 3×3×3 k-mesh, spin-polarised, light settings): 20 s on 4 vCPUs (Intel Xeon).", "Together these used 50 vCPU-minutes."]}}